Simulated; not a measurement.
{"formula": "Mg5Pt3", "space_group": "C2/m", "property": "optical response and colour of a metal", "method": {"name": "r²SCAN", "program": "dft", "known_error": "In our tests on 21 metals, its reflectance near 633 nm missed the measured one by 4 percentage points in the median, but by 19 to 28 in copper, TiN and AuAl₂, and in an earlier test by 38 in VN."}, "notes": ["The spectrum is that of independent particles, without local fields or spin–orbit coupling. The free electrons' damping isn't calculated, but taken as 0.1 eV. The transitions between bands are smeared by 0.1 eV, and their lifetimes, which would smooth peaks and dips, are left out.", "A reflectance is a flat surface's at normal incidence, and the colour is that of its mirror reflection in daylight. They and ε are means over polarisations. The film is free-standing and has that mean ε, and the sunlight is AM1.5G. The sphere is far smaller than the wavelength, and a value for a range is a mean over photon energy.", "The lowest plasmon is taken as the first energy at which ε₁ rises through zero with an ε₂ under 2, or under 5 if that zero is sharp. The strongest peak of energy loss can lie far higher. Over 8 eV ε₁ often grazes zero, so the plasmon can be many eV wide, and another zero could have counted. Its energy hasn't been tested against measurement."], "values": {"unscreened_plasma_energy_of_free_electrons_eV": 4.6, "least_unscreened_plasma_energy_over_polarisations_eV": 4.42, "polarisation_of_plasmon_and_onset": "none, as they are those of the mean ε", "lowest_plasmon_eV": 8.93, "interband_onset_eV": null, "reflectance_percent": {"450 nm": 54, "550 nm": 56, "633 nm": 66, "650 nm": 68}, "permittivity_at_633_nm": {"ε1": -9.3, "ε2": 10}, "interband_ε2": {"0.5 eV": 123, "0.75 eV": 71, "1 eV": 38, "1.25 eV": 25, "1.5 eV": 19, "2 eV": 10, "3 eV": 9.7, "5 eV": 4.4}, "plasmonic_quality_−ε1/ε2_at_633_nm": 0.9, "colour_CIELAB": {"L*": 80, "a*": 5, "b*": 3, "C*": 6}, "sunlight_absorbed_by_an_opaque_piece_percent": 30, "daylight_through_a_10_nm_film_percent": 35, "width_of_hyperbolic_range_eV": 0.0, "absorption_of_a_small_sphere_in_water_um2_per_um3": {"400 to 700 nm": 23, "700 to 1350 nm": 3.7}, "mean_interband_ε2_from_800_to_2500_nm": 50}, "structure": {"cell": {"a": 5.427, "b": 14.43, "c": 7.479, "beta": 106.5}, "sites": [["Mg", "4i", 0.2456, 0, 0.4863], ["Mg", "8j", 0.1282, 0.3198, 0.7053], ["Mg", "8j", 0.1853, 0.1042, 0.8606], ["Pt", "4g", 0, 0.25, 0], ["Pt", "4h", 0, 0.1608, 0.5], ["Pt", "4i", 0.4015, 0, 0.1717]], "relaxed_in": "r²SCAN", "starting_structure": "a calculated one from the Alexandria database"}, "ground_state": {"method": "r²SCAN", "program": "dft", "energy_above_hull_meV_per_atom": 42, "magnetic_order": "none"}, "notes_on_the_results": {"notes": ["The free electrons' plasma energy is 4.60 eV (4.9 at 10° from c, 4.5 along b and 4.4 nearly perpendicular to the bc plane). With the transitions between bands, the lowest plasmon lies at 8.93 eV, where the mean ε₁ rises through zero and ε₂, with the free electrons' part, is 1.7.", "The mean ε₂ of the transitions between bands is already over 1 at 0.3 eV, the lowest energy that is looked at, so no onset is given. A clear window, in which it stays under 1 just above the plasmon, is looked for only where the plasmon lies under 5 eV.", "At 633 nm, by axis, ε is −11 + 10i along b, −11 + 11i perpendicular to the ab plane and −5.7 + 9.7i along a. Depending on the polarisation, the reflectance runs from 58 to 70%, a contrast of 13 points by the unrounded values.", "The absorption of a small sphere of it in water has no strong, clear peak between 0.5 and 5 eV, but rises to 118 μm² per μm³ by 5 eV. The sphere's plasmon needs ε₁ near −3.5 and a small ε₂."]}, "run_times": {"this_property": ["r²SCAN single point with independent-particle optics (16 atoms, 240 k-points, 219 bands, k·p interpolation between the k-points): 85 s on 16 vCPUs (AMD EPYC)."]}}